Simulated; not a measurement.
{"formula": "GaGeS", "space_group": "R-3m", "property": "one free layer's structure and bands, and the energy to peel it off the crystal", "method": {"name": "r²SCAN+rVV10, with HSE06 for the gap that is marked so", "program": "dft", "known_error": "In our tests its exfoliation energies lay within the wide scatter of measurements for three crystals and 35% under the one measurement for a fourth, the gaps of 11 monolayers were on average a fifth narrower than tunnelling spectra give on a substrate (which itself narrows them), and the ionisation energies of three dichalcogenides were within 0.15 eV of the usual values on a substrate, so that with the narrow gaps their affinities came out 0.4 to 0.6 eV too large, while wide-gap BN's ionisation energy was 1.5 eV too small. Those tests were all without HSE06."}, "notes": ["The layer's values leave out spin–orbit coupling.", "The shortest contact between the crystal's layers is S–S.", "The layer was relaxed with about 14 Å of vacuum between its images, keeping its symmetry, and wasn't tested for distortions or unstable vibrations. Its cell is converged to about 0.3% by its stress, with any steps made between relaxations in fixed cells.", "The space group and the ground state are the bulk crystal's, as are the sizes of the errors in the later notes, though their warnings about the method hold for the layer too."], "caution": "Some of these results are doubtful; see the notes after them.", "structure": {"free_layer": {"layer_group_in_its_standard_setting": "p-3m1", "cell": {"a": 3.765, "b": 3.765, "gamma": 120.0}, "columns": ["element", "x", "y", "height_Å"], "atoms": [["Ga", 0.3333, 0.6667, -2.876], ["Ga", 0.6667, 0.3333, 2.876], ["Ge", 0.3333, 0.6667, -0.458], ["Ge", 0.6667, 0.3333, 0.458], ["S", 0.0, 0.0, -3.85], ["S", 0.0, 0.0, 3.85]], "relaxed_in": "r²SCAN+rVV10"}, "bulk_crystal": {"cell": {"a": 3.765, "c": 32.453}, "sites": [["Ga", "6c", 0, 0, 0.2447], ["Ge", "6c", 0, 0, 0.3192], ["S", "6c", 0, 0, 0.1185]], "relaxed_in": "r²SCAN+rVV10", "starting_structure": "a calculated one from the Alexandria database"}}, "values": {"exfoliation_energy_meV_per_Å2": 16.1, "exfoliation_energy_meV_per_atom": 33, "layer_band_gap_eV": 0.57, "layer_gap_is_direct": true, "layer_valence_top_at": "Γ", "layer_conduction_bottom_at": "Γ", "layer_band_gap_hse06_eV": 0.93, "layer_ionisation_energy_eV": 4.94, "layer_electron_affinity_eV": 4.37, "layer_magnetic_order": "none", "layer_thickness_between_outermost_nuclei_Å": 7.7, "layer_strain_when_freed_percent": 0.0, "layer_spacing_in_the_crystal_Å": 10.82, "shortest_contact_between_layers_Å": 3.81}, "ground_state": {"method": "r²SCAN+rVV10", "program": "dft", "energy_above_hull_meV_per_atom": 50, "magnetic_order": "none"}, "notes_on_the_results": {"notes": ["Where the edges lie is less sure than the gap, since other valleys may come close.", "In HSE06, by the DFT code, at the same positions and without spin–orbit coupling, the layer's gap is 0.93 eV, direct or nearly so. The crystal's gap in HSE06 is 0.78 eV.", "The remaining notes are on the crystal's structure and ground state.", "In r²SCAN+rVV10, a gap as narrow as this crystal's is often half the real one, or less."]}, "run_times": {"this_property": ["r²SCAN+rVV10 single point, 6 runs (6 atoms): from 8 s (64 k-points, cell with vacuum) to 19 s (256 k-points) on 4 vCPUs (AMD EPYC), summing to 76 s.", "r²SCAN+rVV10 relaxation in a fixed cell, 2 runs (6 atoms, 64 k-points, cell with vacuum, 4 steps): 10 to 14 s each on 4 vCPUs (AMD EPYC).", "r²SCAN+rVV10 single point with band energies, 2 runs (6 atoms, 64 k-points, cell with vacuum): 10 s (bands at 6 k-points) and 14 s (bands at 60 k-points) on 4 vCPUs (AMD EPYC).", "HSE06 single point with band energies, 2 runs (6 atoms, 98 k-points, bands at 1 k-point): 17 s and 33 s (cell with vacuum) on 16 vCPUs (AMD EPYC).", "Together these used 22 vCPU-minutes."]}}